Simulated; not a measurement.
{"formula": "GeIrTe", "space_group": "P2_1", "property": "Bader charges", "method": {"name": "r²SCAN, with Bader's analysis of the density", "program": "our DFT code", "known_error": "In our tests on over 100 crystals, our DFT code's and VASP's mean charges of an element differed by 0.01 e in the median, and by about 0.3 e at most, in perchlorates, where our DFT code's match a calculation with all the electrons."}, "notes": ["Sites are numbered by element in the order of the structure's list, and are given only where an element's atoms differ by 0.05 e or more.", "A Bader charge is not an oxidation state: in a salt it's usually smaller, and in an alloy it also counts how the atoms share the space.", "Our own script averages the atoms' charges, and gives any maximum of the density on a bond between two like atoms of a non-metal or metalloid to those atoms.", "The values leave out spin–orbit coupling.", "The remaining notes are on the crystal's structure and ground state.", "With spin–orbit coupling a gap in r²SCAN is usually too narrow, so it needn't be nearer the real one than the gap without."], "caution": "The crystal's structure or ground state is in some doubt; see the notes after the results.", "values": {"mean_charges_e": {"Ge": 0.48, "Ir": -0.62, "Te": 0.14}, "charges_of_unlike_sites_e": {"Ge1": 0.45, "Ge2": 0.51}, "mean_basin_volumes_Å3": {"Ge": 16.6, "Ir": 20.4, "Te": 23.9}}, "structure": {"cell": {"a": 6.414, "b": 6.376, "c": 6.523, "beta": 114.2}, "sites": [["Ge", "2a", 0.145, 0, 0.1348], ["Ge", "2a", 0.3515, 0.4929, 0.4228], ["Ir", "2a", 0.269, 0.648, 0.0507], ["Ir", "2a", 0.2769, 0.1464, 0.5347], ["Te", "2a", 0.1551, 0.7635, 0.6237], ["Te", "2a", 0.3361, 0.2672, 0.9362]], "relaxed_in": "r²SCAN", "starting_structure": "a calculated one from the Alexandria database"}, "ground_state": {"method": "r²SCAN", "program": "our DFT code", "energy_above_hull_meV_per_atom": 97, "magnetic_order": "none"}, "notes_on_the_results": {"notes": ["The remaining notes are on the crystal's structure and ground state.", "The crystal lies 97 meV per atom above another structure of this formula, one from Alexandria in space group P2_1/c.", "Without spin–orbit coupling, a narrow gap in r²SCAN of a compound of Sb, Te, Hg or Tl can be too wide as well as too narrow."]}, "run_times": {"this_property": ["Our DFT code, r²SCAN single point with Bader charges (12 atoms, 180 k-points): 88 s on 4 vCPUs (Intel Xeon)."]}}